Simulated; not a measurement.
{"material": "amorphous As₄₅Ge₁₉Se₃₆", "family": "selector and phase-change alloys", "design": {"base": "As", "second": "Ge", "second_percent": 19, "third": "Se", "third_percent": 36, "fourth": null, "fourth_percent": 0}, "nominal_atomic_percent": {"As": 45.0, "Ge": 19.0, "Se": 36.0}, "method": "One cell of this glass, which learned potentials quenched from the melt and DFT then relaxed. One cell's values scatter about the glass's. The melts were cooled under a load, which was chosen to bring six trial glasses near their measured densities. So fast a quench leaves more disorder than a real glass has, and the composition may really crystallise or unmix. VASP then calculated the cells in r²SCAN+rVV10 at one k-point, without spin. A cell counts as relaxed if no force is over 0.15 eV/Å. A learned potential proposes how the ions follow a strain or a field, and directions in which it slides are pinned. That can leave one cell's modulus a fifth too high. The moduli are Voigt's averages, an upper bound. Neighbours are counted within 0.4 Å of the sum of their covalent radii but not across four-membered rings, and their means are over the atoms. The mean bond length averages each kind of bond's median. The formation energy is from the elements' crystals and molecules, whose runs had their own cutoff and k-meshes, with no correction. The electrons' responses are plain r²SCAN's. The spectrum is of independent electrons on a finer mesh, with the empty bands raised by HSE06's shift. Tauc's line is fitted where α is 100,000 to 400,000 per cm. The index is at 1550 nm, from that spectrum alone. The index leaves out the defects' absorption, below the Tauc gap or under 0.25 eV in r²SCAN. A nearly gapless cell's index can be a fifth from the others'.", "check_against_measurements": {"summary": "Against measurements on chalcogenide films and glasses, this method's mean error, and its root-mean-square error in a change, were: density 3% low and 4% (32 cases, and 1 with no value); Young's modulus 14% low and 20% (32 cases); index 7% high and 11% (18 cases); dielectric constant κ 4% high and 24% (8 cases, and 2 with no value); Tauc gap 22% low and 29% (27 cases). Over amorphous materials of all sorts, they were 1% high and 2% for 50 bond lengths, and 1% high and 13% for 53 coordination numbers. Between like materials the Tauc gap did no better than predicting no change. There were too few cases to judge dielectric constant κ. No formation energy or thermal conductivity was compared.", "properties": {"density": {"bar": "met", "least_change_taken_as_resolved": "10%"}, "Young's modulus": {"bar": "missed, with an error in a change of 20%, against a bar of 13% and 44% for predicting no change", "least_change_taken_as_resolved": "22%"}, "refractive index": {"bar": "missed, with an error in a change of 11%, against a bar of 3.5% and 22% for predicting no change", "least_change_taken_as_resolved": "13%"}, "mean bond length": {"bar": "missed, with an error in a change of 2.7% among films, against a bar of 2% and 22% for predicting no change", "least_change_taken_as_resolved": "4%"}, "mean coordination number": {"bar": "missed, with an error in a change of 13% (15% among films), against a bar of 10% and 69% for predicting no change", "least_change_taken_as_resolved": "17%"}}, "failed": {"Tauc gap, between like materials": "an error in a change of 29%, against a bar of 9% and 24% for predicting no change"}}, "atoms_in_the_cell": {"As": 44, "Ge": 19, "Se": 35}, "density_g_per_cm3": 4.513, "youngs_modulus_gpa": 24.249, "mean_coordination": 2.878, "mean_bond_length_angstrom": 2.451, "formation_energy_ev_per_atom": -0.028, "static_dielectric_constant": 12.205, "refractive_index": 3.155, "tauc_gap_ev": 1.228, "bulk_modulus_gpa": 18.007, "shear_modulus_gpa": 9.505, "electronic_dielectric_constant": 9.113, "hse06_gap_between_levels_at_gamma_ev": 1.192, "failures": [], "structure_from_the_learned_potential": {"cubic_cell_side_angstrom": 13.986, "positions_angstrom": {"As": [[13.965, 12.279, 7.402], [10.5, 0.059, 9.197], [8.068, 3.842, 4.649], [8.101, 7.658, 5.178], [8.591, 5.147, 12.65], [5.717, 8.474, 13.57], [6.69, 13.74, 7.633], [6.138, 5.828, 7.984], [13.942, 4.068, 1.659], [12.895, 9.436, 11.307], [8.078, 7.003, 10.994], [5.168, 11.732, 5.318], [13.505, 7.055, 4.991], [7.375, 9.182, 11.91], [9.077, 4.35, 6.851], [5.705, 1.81, 8.676], [3.148, 9.841, 1.082], [9.025, 5.927, 3.664], [4.0, 8.846, 11.797], [11.811, 6.206, 11.936], [5.134, 0.354, 10.625], [8.388, 13.462, 4.727], [5.477, 10.601, 0.795], [11.386, 7.312, 6.214], [0.729, 1.854, 5.678], [1.953, 8.551, 9.189], [12.757, 7.967, 2.723], [10.684, 8.346, 11.245], [5.712, 7.312, 4.688], [7.539, 11.119, 4.682], [8.768, 1.076, 7.742], [2.581, 7.669, 6.932], [3.805, 10.038, 4.116], [10.61, 5.668, 0.04], [12.528, 10.284, 7.044], [4.658, 11.988, 12.87], [4.74, 1.971, 13.803], [2.606, 10.626, 12.769], [6.612, 12.481, 9.765], [6.661, 1.31, 12.323], [8.415, 6.66, 7.453], [9.496, 9.495, 13.125], [2.474, 11.614, 2.693], [2.367, 10.026, 6.156]], "Ge": [[2.342, 7.154, 12.363], [12.438, 4.281, 8.299], [9.735, 0.42, 12.017], [5.855, 4.841, 4.659], [3.21, 4.286, 3.38], [5.67, 10.211, 7.17], [1.082, 1.813, 12.495], [5.034, 7.793, 7.001], [11.911, 13.635, 7.259], [1.496, 2.683, 8.969], [13.509, 9.014, 8.921], [12.14, 13.855, 3.756], [3.625, 13.795, 0.216], [10.108, 0.677, 1.698], [3.4, 1.984, 11.76], [0.139, 9.398, 5.373], [1.477, 5.899, 1.062], [12.174, 11.697, 10.818], [9.615, 7.726, 0.865]], "Se": [[3.191, 5.266, 13.52], [11.041, 1.941, 3.502], [13.798, 10.129, 3.122], [11.845, 13.172, 12.597], [11.723, 12.869, 1.686], [1.796, 2.669, 2.355], [10.551, 8.89, 2.761], [5.343, 4.224, 2.388], [10.021, 2.074, 13.845], [4.055, 13.451, 2.524], [8.028, 10.628, 7.029], [13.774, 1.883, 10.437], [2.394, 6.524, 3.174], [0.29, 12.275, 9.763], [8.043, 13.617, 2.378], [13.546, 3.426, 13.383], [0.428, 13.76, 4.38], [1.409, 6.503, 10.276], [10.8, 12.514, 5.303], [7.715, 13.279, 13.069], [1.204, 13.822, 13.842], [12.146, 7.004, 8.528], [3.307, 3.705, 10.144], [11.308, 4.88, 5.952], [0.525, 7.72, 13.863], [5.997, 5.942, 10.392], [3.871, 3.875, 5.625], [0.783, 4.445, 7.521], [10.196, 11.678, 9.474], [7.653, 6.675, 1.78], [10.302, 4.542, 11.0], [7.896, 2.475, 9.489], [4.722, 11.157, 9.139], [2.095, 0.903, 7.446], [12.459, 1.886, 6.63]]}}, "structure_relaxed_by_dft": {"cubic_cell_side_angstrom": 13.99, "positions_angstrom": {"As": [[13.845, 12.451, 7.452], [10.289, 0.322, 9.713], [7.985, 3.691, 4.703], [8.091, 7.51, 5.136], [8.44, 5.133, 12.586], [5.706, 8.476, 13.669], [6.795, 13.686, 7.414], [6.048, 5.832, 7.977], [13.794, 4.244, 1.844], [12.91, 9.418, 11.327], [8.011, 7.065, 10.989], [5.301, 11.717, 5.336], [13.543, 7.142, 5.074], [7.355, 9.239, 11.989], [9.062, 4.259, 6.888], [5.312, 1.467, 8.451], [3.078, 9.891, 1.182], [8.998, 5.715, 3.656], [3.96, 8.908, 11.892], [11.675, 6.12, 11.784], [5.057, 13.886, 10.457], [8.6, 13.4, 4.643], [5.443, 10.59, 0.923], [11.398, 7.367, 6.308], [0.794, 1.933, 5.825], [2.007, 8.623, 9.194], [12.846, 7.955, 2.76], [10.655, 8.387, 11.177], [5.719, 7.234, 4.585], [7.629, 11.068, 4.561], [8.723, 1.16, 7.924], [2.552, 7.762, 6.912], [3.783, 10.129, 4.151], [10.536, 5.569, 13.901], [12.531, 10.371, 7.11], [4.666, 11.987, 12.97], [5.051, 1.971, 13.618], [2.565, 10.691, 12.871], [6.896, 12.428, 9.534], [6.653, 1.04, 11.979], [8.356, 6.579, 7.44], [9.532, 9.467, 13.164], [2.484, 11.748, 2.74], [2.375, 10.161, 6.228]], "Ge": [[2.304, 7.179, 12.372], [12.363, 3.911, 8.193], [9.72, 0.066, 12.162], [5.786, 4.767, 4.703], [3.089, 4.356, 3.464], [5.861, 10.09, 7.104], [1.298, 2.274, 12.756], [5.033, 7.78, 6.884], [11.598, 13.691, 7.397], [1.637, 2.818, 9.073], [13.555, 9.057, 8.926], [12.268, 13.972, 3.743], [3.753, 13.919, 0.233], [10.258, 0.679, 1.59], [3.483, 1.853, 11.651], [0.141, 9.524, 5.422], [1.392, 5.966, 1.095], [12.238, 11.67, 10.787], [9.623, 7.623, 0.825]], "Se": [[3.029, 5.226, 13.516], [11.067, 2.016, 3.406], [13.804, 10.155, 3.131], [11.904, 13.116, 12.619], [12.049, 13.057, 1.601], [1.626, 2.773, 2.447], [10.558, 8.643, 2.817], [5.213, 4.077, 2.462], [9.929, 1.969, 13.639], [4.136, 13.546, 2.571], [8.227, 10.461, 6.855], [13.969, 2.17, 10.626], [2.41, 6.632, 3.16], [0.299, 12.402, 9.819], [8.301, 13.439, 2.252], [13.318, 3.417, 13.664], [0.475, 13.777, 4.545], [1.449, 6.536, 10.253], [10.912, 12.491, 5.135], [7.675, 13.026, 12.933], [1.378, 0.056, 13.843], [12.317, 7.011, 8.504], [3.638, 3.702, 10.028], [11.283, 4.936, 5.946], [0.457, 7.762, 13.84], [5.87, 6.143, 10.384], [3.74, 3.973, 5.731], [0.727, 4.425, 7.557], [10.179, 11.868, 9.585], [7.634, 6.567, 1.77], [10.079, 4.545, 10.831], [7.284, 2.797, 9.04], [5.128, 10.826, 9.205], [2.0, 0.884, 7.636], [12.432, 1.899, 6.512]]}}, "run_times": ["melt and quench on a learned NEP in LAMMPS, and an anneal on PET-MAD-S 1.6, 6 runs (98 to 102 atoms): 899 to 1,220 s each on 4 vCPUs (AMD EPYC, Intel Xeon).", "r²SCAN+rVV10 relaxation in VASP, 6 runs (98 to 102 atoms): 329 to 1,824 s each on 16 vCPUs (AMD EPYC, Intel Xeon).", "r²SCAN response to a field in VASP, 4 runs (98 to 102 atoms): 1,366 to 2,480 s each on 16 vCPUs (AMD EPYC, Intel Xeon).", "r²SCAN+rVV10 force constants in VASP, 4 runs (98 to 102 atoms): 426 to 891 s each on 16 vCPUs (AMD EPYC, Intel Xeon).", "r²SCAN+rVV10 elastic constants in VASP, 6 runs (98 to 102 atoms): 579 to 1,179 s each on 16 vCPUs (AMD EPYC, Intel Xeon).", "HSE06 levels in VASP, 4 runs (98 to 102 atoms): 172 to 239 s each on 16 vCPUs (AMD EPYC).", "r²SCAN optical spectrum in VASP, 4 runs (98 to 102 atoms): 527 to 850 s each on 16 vCPUs (AMD EPYC, Intel Xeon)."]}